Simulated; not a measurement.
{"formula": "Y2PdAs2", "space_group": "P6_3mc", "property": "orbital make-up of the electronic states", "method": {"name": "r²SCAN, with Löwdin's projections of the states", "program": "our DFT code", "known_error": "In our tests on 61 crystals, our DFT code and VASP agreed within 0.05 eV on a centre and 1 point on a share nine times in ten, but another choice of orbitals often changes a share by 10 to 60% of itself, and typically moves a centre by 0.1 eV, or by 0.3 for an early metal's d and 0.7 for a metal's p."}, "notes": ["Our DFT code projects the states on free atoms' orbitals, made orthogonal by Löwdin's method, and our own script averages over energy, so counts and shares are approximate.", "A shell's centre is the mean energy of the middle 80% of its filled states, over all its element's atoms, and its marks are the means around their 10% and 90% points. Its count includes its share of the bonds, so a formally empty shell has one too.", "Energies are from the Fermi level, and states are counted down to −12 eV, or −17 for Y 4d, As 4s and As 4p. A shell may have gaps between its marks, so its centre is a mean and needn't be a level. Weight in a distant band can pull a mark far out, and the centre too.", "Densities of states are of both spins, and are converged to about 5%, except beside narrow peaks and in dips. Those at the Fermi level are averaged over about 0.1 eV, so beside a steep edge they take in its tail.", "The rest of the states lies in shells that aren't named, such as most elements' outer s, or in no orbital, as between the atoms. Most metals' empty p shells aren't projected on, so their neighbours' counts and shares take in part of that weight.", "The d shell of Y is wide enough to take in part of the neighbours' states, so its weight in the filled states and at the Fermi level can be too high."], "structure": {"cell": {"a": 4.258, "c": 14.017}, "sites": [["Y", "2b", "1/3", "2/3", 0], ["Y", "2b", "1/3", "2/3", 0.2677], ["Pd", "2a", 0, 0, 0.1213], ["As", "2a", 0, 0, 0.3874], ["As", "2b", "1/3", "2/3", 0.6436]], "relaxed_in": "r²SCAN", "starting_structure": "a calculated one, made by putting other elements into a structure from the Materials Project or the Crystallography Open Database and relaxing it with the learned potential PET-OMat"}, "values": {"filled_shells": {"Y 4d": {"electrons_per_atom": 1.9, "centre_eV": null, "lower_mark_eV": null, "upper_mark_eV": -1.1}, "Pd 4d": {"electrons_per_atom": 9.3, "centre_eV": -3.71, "lower_mark_eV": -5.4, "upper_mark_eV": -1.8}, "As 4s": {"electrons_per_atom": 1.5, "centre_eV": -11.37, "lower_mark_eV": -12.1, "upper_mark_eV": -9.1}, "As 4p": {"electrons_per_atom": 4.0, "centre_eV": -3.23, "lower_mark_eV": -5.5, "upper_mark_eV": -1.3}}, "states_at_the_fermi_level_per_eV_per_atom": 0.14, "mean_states_per_eV_per_atom_in_ranges_from_the_fermi_level": {"−1.5 to 0 eV": 0.34, "−0.3 to 0 eV": 0.065, "0 to 0.3 eV": 0.31, "0 to 1.5 eV": 0.31}, "shares_at_the_fermi_level_percent": {"Y 4d": 68, "As 4p": 15, "Pd 4d": 9, "the rest": 8}, "states_at_the_fermi_level_per_eV_per_atom_of_its_element": {"Y 4d": 0.23, "Pd 4d": 0.062, "As 4s": 0.001, "As 4p": 0.051}}, "ground_state": {"method": "r²SCAN", "program": "our DFT code", "energy_above_hull_meV_per_atom": 23, "magnetic_order": "none"}, "notes_on_the_results": {"notes": ["Part of Y 4d lies far down, among the s bands, which pull its lower mark down to −8.9 eV, and can pull its centre too, which comes out at −3.21 eV, so neither is given as a value.", "Within 1.5 eV of the Fermi level the density of states, per eV and atom and averaged over about 0.1 eV, is highest (0.91) at −1.45 eV. Within 1.5 eV of the Fermi level it is lowest (0.058) at −0.15 eV."]}, "run_times": {"this_property": ["Our DFT code, r²SCAN single point with density of states (10 atoms, 300 k-points, 1,620-point k-mesh for the density of states): 22 s on 16 vCPUs (AMD EPYC)."]}}